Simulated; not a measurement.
{"formula": "Cs2CdPdCl6", "space_group": "I4/mmm", "property": "electric field gradients and quadrupole couplings", "method": {"name": "r²SCAN+rVV10", "program": "dft", "known_error": "In our tests on 74 crystals, 83 quadrupole couplings of various elements lay typically 10% from the measured ones, and within 25% four times in five, though small ones can be far off."}, "notes": ["The gradients are for atoms at rest. Vzz is the tensor's principal value of largest size. A coupling is the size of eQVzz/h, for the isotope's tabulated quadrupole moment Q (Stone, IAEA, INDC(NDS)-0833, 2021). A site's number counts its element's sites in the structure's order."], "caution": "The crystal's structure or ground state is in some doubt; see the notes after the results.", "structure": {"cell": {"a": 7.165, "c": 10.937}, "sites": [["Cs", "4d", 0, 0.5, 0.25], ["Cd", "2a", 0, 0, 0], ["Pd", "2b", 0, 0, 0.5], ["Cl", "4e", 0, 0, 0.2213], ["Cl", "8h", 0.27, 0.27, 0]], "relaxed_in": "r²SCAN+rVV10", "starting_structure": "a calculated one from the Open Quantum Materials Database"}, "values": {"sites": {"Cs": {"Vzz_1e21_V_per_m2": 1.03, "asymmetry": 0.0, "isotope": "133Cs", "quadrupole_coupling_size_MHz": 0.086, "highest_NQR_line_MHz": 0.018}, "Cd": {"Vzz_1e21_V_per_m2": -18.8, "asymmetry": 0.0}, "Pd": {"Vzz_1e21_V_per_m2": null}, "Cl1": {"Vzz_1e21_V_per_m2": 13.8, "asymmetry": 0.0, "Vzz_axis": "along c (towards a neighbouring Cd)", "isotope": "35Cl", "quadrupole_coupling_size_MHz": 27.2, "highest_NQR_line_MHz": 13.6}, "Cl2": {"Vzz_1e21_V_per_m2": 20.5, "asymmetry": 0.06, "Vzz_axis": "at right angles to c (towards a neighbouring Pd)", "isotope": "35Cl", "quadrupole_coupling_size_MHz": 40.4, "highest_NQR_line_MHz": 20.2}}}, "ground_state": {"method": "r²SCAN+rVV10", "program": "dft", "energy_above_hull_meV_per_atom": 37, "magnetic_order": "none"}, "notes_on_the_results": {"notes": ["In 10²¹ V/m², Vzz comes out as −25.3 (asymmetry 0.00) at Pd. That isn't given as a value, since it's what is left of large parts that cancel, on which our codes have disagreed.", "By Löwdin's projections, Cl1's p orbital along the axis of Vzz holds 1.74 electrons, and the two across it 1.89 each on average; Cl2's p orbital along the axis of Vzz holds 1.64 electrons, and the two across it 1.91 each on average. These counts move charge from anions to cations, so they compare only between sites with like neighbours, and to about 0.03 electron. In our tests such counts followed large changes of a gradient, but not always those of about 10%.", "The remaining notes are on the crystal's structure and ground state.", "In our tests on compounds of Rh, Ir, Pd, Pt or Au with oxygen or a halogen, so narrow a gap in r²SCAN+rVV10 was typically 45 to 65% narrower than HSE06's, which may itself be too wide."]}, "run_times": {"this_property": ["r²SCAN+rVV10 single point with electric field gradients (10 atoms, 128 k-points): 22 s on 4 vCPUs (Intel Xeon).", "r²SCAN+rVV10 single point (10 atoms, 128 k-points): 22 s on 4 vCPUs (Intel Xeon).", "Together these used 2.9 vCPU-minutes."]}}